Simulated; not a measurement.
{"formula": "LaCuGeN", "space_group": "P4/nmm", "property": "Bader charges", "method": {"name": "r²SCAN, with Bader's analysis of the density", "program": "our DFT code", "known_error": "In our tests on over 100 crystals, our DFT code's and VASP's mean charges of an element differed by 0.01 e in the median, and by about 0.3 e at most, in perchlorates, where our DFT code's match a calculation with all the electrons."}, "notes": ["A Bader charge is not an oxidation state: in a salt it's usually smaller, and in an alloy it also counts how the atoms share the space.", "Our own script averages the atoms' charges, and gives any maximum of the density on a bond between two like atoms of a non-metal or metalloid to those atoms.", "Electrons between the atoms, as in an electride, count as an atom's unless the density has a maximum there."], "structure": {"origin_choice": 2, "cell": {"a": 3.903, "c": 8.696}, "sites": [["La", "2c", 0.25, 0.25, 0.3469], ["Cu", "2a", 0.75, 0.25, 0], ["Ge", "2c", 0.25, 0.25, 0.8416], ["N", "2c", 0.25, 0.25, 0.6227]], "relaxed_in": "r²SCAN", "starting_structure": "a calculated one from the Alexandria database"}, "values": {"mean_charges_e": {"La": 1.77, "Cu": -0.11, "Ge": 0.05, "N": -1.71}, "mean_basin_volumes_Å3": {"La": 20.3, "Cu": 14.0, "Ge": 16.6, "N": 15.4}}, "ground_state": {"method": "r²SCAN", "program": "our DFT code", "energy_above_hull_meV_per_atom": 0, "magnetic_order": "none"}, "run_times": {"this_property": ["Our DFT code, r²SCAN single point with Bader charges (8 atoms, 648 k-points): 22 s on 4 vCPUs (AMD EPYC)."]}}